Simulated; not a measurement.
{"formula": "ZnGaON", "space_group": "Pca2_1", "property": "Seebeck coefficient against doping and temperature", "of": {"carriers": "holes"}, "method": {"name": "Boltzmann equation at a constant relaxation time, on HSE06's bands with spin–orbit coupling, as our own script fitted them to its levels and r²SCAN's", "program": "The DFT code and BoltzTraP2 26.3.1"}, "notes": ["BoltzTraP2 interpolated the bands from 150 k-points that symmetry leaves distinct, and misses further points near the edges by about 2 meV.", "Each mass is that of one parabolic band with as many holes and the same conductivity or Seebeck coefficient.", "The values without an axis are for grains of all orientations side by side.", "While one sign of carrier conducts, the coefficient depends on how the relaxation time changes with energy, and not on its length. The second set of values has scattering in proportion to the density of states, which in doped crystals missed measurements by more, nearly always falling short, and sometimes had the wrong sign.", "Doping only moves the Fermi level in the static crystal's bands, which is crude at 10²¹ per cm³. Phonon drag and polarons are left out, and whether the crystal can be so doped or so heated isn't calculated.", "The remaining notes are on the crystal's structure and ground state.", "The gap of an oxide of Zn, Cd, In or tetravalent Sn in r²SCAN is often half the real one."], "caution": "Some of these results are doubtful; see the notes after them.", "structure": {"cell": {"a": 5.561, "b": 6.41, "c": 5.206}, "sites": [["Zn", "4a", 0.0792, 0.1336, 0], ["Ga", "4a", 0.0876, 0.6168, 0.0008], ["O", "4a", 0.0735, 0.1325, 0.3904], ["N", "4a", 0.0905, 0.6184, 0.3694]], "relaxed_in": "r²SCAN", "starting_structure": "a calculated one from the Open Quantum Materials Database"}, "values": {"net_doping_per_cm3": [1e+18, 1e+19, 1e+20, 1e+21], "seebeck_coefficient_microvolt_per_K": {"300 K": [600, 403, 214, 73], "600 K": [695, 497, 302, 127], "900 K": [749, 550, 353, 168]}, "seebeck_coefficient_with_scattering_by_density_of_states_microvolt_per_K": {"300 K": [535, 339, 158, 42], "600 K": [635, 437, 244, 82], "900 K": [690, 492, 296, 116]}, "seebeck_coefficient_by_axis_microvolt_per_K": {"a": {"300 K": [610, 413, 221, 75], "600 K": [701, 503, 307, 129], "900 K": [751, 552, 355, 168]}, "b": {"300 K": [604, 407, 214, 64], "600 K": [690, 492, 296, 124], "900 K": [756, 559, 362, 187]}, "c": {"300 K": [593, 396, 210, 72], "600 K": [693, 495, 300, 125], "900 K": [746, 547, 351, 165]}}, "conductivity_over_relaxation_time_1e18_per_ohm_m_s": {"300 K": [0.022, 0.22, 2.2, 18], "600 K": [0.019, 0.19, 1.9, 17], "900 K": [0.017, 0.17, 1.7, 15]}, "conductivity_over_relaxation_time_by_axis_1e18_per_ohm_m_s": {"a": {"300 K": [0.023, 0.23, 2.3, 21], "600 K": [0.021, 0.21, 2.1, 19], "900 K": [0.019, 0.19, 1.9, 17]}, "b": {"300 K": [0.0065, 0.065, 0.64, 4.9], "600 K": [0.0055, 0.055, 0.54, 4.5], "900 K": [0.0048, 0.048, 0.47, 4.3]}, "c": {"300 K": [0.037, 0.37, 3.5, 29], "600 K": [0.031, 0.31, 3.0, 26], "900 K": [0.027, 0.27, 2.6, 24]}}, "fermi_level_below_the_valence_band_top_eV": {"300 K": [-0.11, -0.05, 0.01, 0.14], "600 K": [-0.29, -0.17, -0.05, 0.12], "900 K": [-0.49, -0.31, -0.13, 0.09]}, "conductivity_mass_in_electron_masses": {"300 K": [1.3, 1.3, 1.3, 1.5], "600 K": [1.5, 1.5, 1.5, 1.7], "900 K": [1.7, 1.7, 1.7, 1.9]}, "seebeck_mass_in_electron_masses": {"300 K": [2.3, 2.3, 2.3, 2.5], "600 K": [2.4, 2.4, 2.4, 2.4], "900 K": [2.4, 2.4, 2.4, 2.4]}, "highest_power_factor_over_relaxation_time_1e10_W_per_m_K2_s": {"300 K": 12, "600 K": 28, "900 K": 43}, "doping_at_that_power_factor_per_cm3": {"300 K": 3e+20, "600 K": 7e+20, "900 K": 1e+21}, "seebeck_coefficient_at_that_power_factor_microvolt_per_K": {"300 K": 131, "600 K": 156, "900 K": 168}, "gap_of_these_bands_eV": 2.69}, "ground_state": {"method": "r²SCAN", "program": "dft", "energy_above_hull_meV_per_atom": 10, "magnetic_order": "none"}, "notes_on_the_results": {"notes": ["The bands are r²SCAN's, corrected by a fit to HSE06's own levels at 52 k-points. Near the edges the fit misses a point that is left out of it by about 10 meV, on average.", "The bands have a gap of 2.69 eV, against a gap of 1.72 eV in r²SCAN with spin–orbit coupling.", "Within 0.3 eV of their top, the valence bands have maxima at Γ (one valley, shared by 2 bands) and at Γ (one valley, 0.30 eV lower). Near the valence band's top the fit misses one of HSE06's own levels by 41 meV, so a valley there may be only the fit's, and the holes' masses and coefficients may be well off.", "The highest power factor is sought among the dopings of 10¹⁷ to 10²¹ per cm³ that give the coefficient the carriers' own sign, and leave the Fermi level within 0.5 eV of the gap. At 900 K it is still rising at one of those limits.", "The remaining notes are on the crystal's structure and ground state.", "The crystal lies 10 meV per atom above another structure of this formula, one from our own calculations in space group P3m1."], "on_the_method": {"known_error": "In our only tests with gaps over 1 eV in r²SCAN, on three oxides and TiCoSb, whose gaps reach 2.2 eV, it fell short of all 14 measured coefficients, typically by a third."}}, "run_times": {"this_property": ["r²SCAN+SOC single point with band energies, 7 runs (16 atoms, 48 k-points): from 16 s (bands at 10 k-points) to 39 s (bands at 73 k-points) on 16 vCPUs (AMD EPYC), summing to 2.9 min.", "Gaussian-process model of a hybrid's correction to the bands, 4 runs: 1 to 2 s each on 4 vCPUs (AMD EPYC), summing to 5 s.", "HSE06+SOC single point with band energies, 3 runs (16 atoms, 24 k-points, light settings): from 3.7 min (bands at 12 k-points) to 4.8 min (bands at 18 k-points) on 16 vCPUs (AMD EPYC), summing to 12 min.", "BoltzTraP2, band interpolation and Boltzmann transport (16 atoms, 14 bands, 150 irreducible k-points): 9 s on 4 vCPUs (AMD EPYC).", "BoltzTraP2, band interpolation and search for valleys (16 atoms, 14 bands, 150 irreducible k-points): 7 s on 4 vCPUs (AMD EPYC).", "Together these used 4.1 vCPU-hours."]}}